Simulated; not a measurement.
{"formula": "LiPuI3", "space_group": "P2_1/m", "property": "relaxed structure and formation energy", "method": {"name": "r²SCAN+rVV10", "program": "dft", "known_error": "On compounds of Pa to Cm in our tests, with or without rVV10, it missed over 50 measured formation enthalpies by 0.07 to 0.08 eV per atom and 147 volumes by 2.2% on average."}, "notes": ["A learned potential took the relaxation's first steps, and DFT finished it. No distortion of lower symmetry was looked for, except any that an order of spins or orbitals brings, so the crystal may be unstable against one.", "The values with spin–orbit coupling rest on a further run, with no atom moved and the spins started along c. All the others leave it out. With Pa to Cm we haven't tested the coupling's effect on the formation energy against measurement, and it can differ much between functionals and between programs.", "The hull is built from a list of measured and predicted phases of these elements, in the same method. Most of those were relaxed by a learned potential and then loosely by DFT, which in a few left the potential's cell as it was.", "In our tests the cohesive energies of Th to Cm missed by up to 1 eV per atom.", "The density takes Pu's mass number as 244.", "A label such as I1 counts that element's sites, in the structure's order.", "The formation energy is relative to bcc Li, distorted δ-Pu (not its usual form, antiferromagnetic in r²SCAN+rVV10, unlike the real metal) and solid I₂.", "Our list of phases has no other structure of this formula, so none was compared.", "A partly filled 5f shell has several states in r²SCAN, and a calculation can end in one that is up to 0.1 eV per atom above the lowest, with another gap and another ranking of the magnetic orders. In our tests, r²SCAN put plutonium's dihalides, Pu₂Cl₅ and Pu₂Br₅ 50 to 150 meV per atom below mixtures of the metal and the trihalide. That is doubtful, since a study of the phase diagram of Pu and PuCl₃ found no lower chloride (Los Alamos report LADC-5728).", "The moments on plutonium are the spins alone, without the orbital moment, which opposes the spin and is usually as large or larger. The real moments on plutonium, and their order, may be quite different, or they may vanish. With five 5f electrons plutonium's real moment is about 1 μB at most, and with six it is zero, so a larger spin here doesn't mean a larger real moment.", "Plutonium has no stable isotope, so this crystal is radioactive.", "Its two gaps alone don't show whether spin–orbit coupling has inverted the bands.", "r²SCAN+rVV10 can choose the wrong magnetic order, or give one to a crystal that really has none."], "caution": "Some of these results are doubtful; see the notes after them.", "structure": {"cell": {"a": 7.997, "b": 4.315, "c": 10.562, "beta": 93.36}, "sites": [["Li", "2e", 0.1158, 0.25, 0.4024], ["Pu", "2e", 0.4246, 0.25, 0.8554], ["I", "2e", 0.0808, 0.25, 0.6662], ["I", "2e", 0.4388, 0.25, 0.3349], ["I", "2e", 0.7807, 0.25, -0.0033]], "relaxed_in": "r²SCAN+rVV10", "before_relaxation": {"source": "a calculated one from the Alexandria database", "space_group": "P2_1/m", "cell": {"a": 8.03, "b": 4.501, "c": 11.094, "beta": 94.2}, "sites": [["Li", "2e", 0.1073, 0.25, 0.4045], ["Pu", "2e", 0.4297, 0.25, 0.8396], ["I", "2e", 0.0823, 0.25, 0.658], ["I", "2e", 0.4274, 0.25, 0.3289], ["I", "2e", 0.7538, 0.25, 0.0164]]}}, "values": {"formation_energy_eV_per_atom": -1.338, "energy_above_hull_meV_per_atom": 49, "cohesive_energy_eV_per_atom": 3.27, "band_gap_eV": 0.11, "gap_is_direct": false, "least_direct_gap_eV": 0.25, "density_g_per_cm3": 5.77, "volume_Å3_per_atom": 36.38, "magnetic_order": "ferromagnetic", "kind_of_order_is_decided_in_this_method": false, "net_moment_μB_per_formula_unit": 6.0, "formation_energy_with_spin_orbit_eV_per_atom": -1.287, "band_gap_with_spin_orbit_eV": 0.24, "dimensions_of_bonding": 3, "is_polar": false, "nearest_neighbours_Å": {"Li–I": 2.72, "Pu–I": 3.14}, "neighbours": {"Li": "4 I (1 at 2.72, 2 at 2.74 and 1 at 2.82 Å) [LiI₄ tetrahedron, angles 100 to 118°]", "Pu": "6 I at 3.14 to 3.30 Å and 2 Pu at 3.87 Å [PuI₆ octahedron, angles 82 to 104°]", "I1": "3 Li (2 at 2.74 and 1 at 2.82 Å) and 1 Pu at 3.30 Å", "I2": "1 Li at 2.72 Å and 2 Pu at 3.19 Å", "I3": "3 Pu (1 at 3.14 and 2 at 3.18 Å)"}, "shortest_distances_of_other_pairs_Å": {"Li–Li": 3.58}, "lowest_mixture_of_other_formulas": [{"formula": "PuI2", "space_group": "I4/mmm", "share_of_atoms": 0.6, "formation_energy_eV_per_atom": -1.401, "structure_is_by_analogy": true}, {"formula": "LiI", "space_group": "Fm-3m", "share_of_atoms": 0.4, "formation_energy_eV_per_atom": -1.365, "structure_is_from": "the Materials Project"}], "energy_above_that_mixture_meV_per_atom": 49}, "notes_on_the_results": {"notes": ["Through its 4 I, Li shares edges with 2 Li, and corners with 2 Li (Li–I–Li 104°) and 5 Pu. Through its 6 I, Pu shares edges with 4 Pu, and corners with 5 Li.", "The magnetic order is undecided, since the lowest states are too close to rank with confidence.", "The band gap is indirect, from the zone-boundary point k = (0.5, 0, −0.5) to the zone-boundary point k = (0.5, 0.5, −0.5). Both edges of the gap belong to the majority spin. The least direct gap within one spin lies at a point near k = (0.2, 0, 0.48). r²SCAN puts the filled 5f levels of plutonium too high and the empty ones too low, so the real gap may be much wider than r²SCAN's, as it was by 1.5 to 2 eV in our tests of three dioxides. Here k is in the reciprocal axes of the conventional cell."]}, "run_times": {"relaxation_and_ground_state": ["The learned potential PET-OMat, first guess at the structure, which DFT may not use (10 atoms): 9 s on 4 vCPUs (Intel Xeon).", "r²SCAN+rVV10 single point (10 atoms, 24 k-points, spin-polarised): 1.9 min on 4 vCPUs (Intel Xeon).", "r²SCAN+rVV10 single point, 15 runs (spin-polarised): from 10 s (10 atoms, 60 k-points, light settings) to 38 min (40 atoms, 18 k-points, light settings) on 16 vCPUs, summing to 47 min.", "r²SCAN+rVV10 relaxation, 4 runs (spin-polarised): from 43 s (10 atoms, 120 k-points, 2 steps) to 6.0 min (10 atoms, 48 k-points, 12 steps) on 16 vCPUs, summing to 13 min.", "r²SCAN+rVV10 single point with band energies, 3 runs (10 atoms, spin-polarised): from 35 s (36 k-points, bands at 21 k-points) to 2.1 min (120 k-points, bands at 119 k-points) on 16 vCPUs (Intel Xeon), summing to 4.1 min.", "r²SCAN+rVV10+SOC single point with band energies, 2 runs (10 atoms, 36 k-points): 4.1 min (bands at 21 k-points) and 19 min (with a search for the band edges over many further k-points) on 16 vCPUs (Intel Xeon).", "Together these used 23 vCPU-hours."]}}